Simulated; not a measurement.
{"step": "cyclo[C(CC)CHCHCHCHCH]* → cyclo[C(CC)CCHCHCHCH]* + H*", "face": "Ru(10-15)", "about": "Part of a network of reactions for the thermal atomic layer deposition of Ru on itself. The slab was cut from the crystal at rev-vdW-DF2's lattice (a = 2.711, c = 4.276 Å), and is 7.2 Å thick, with its lowest 50% of atoms held. It has narrow (0001) terraces, between steps of both close-packed sorts. In rev-vdW-DF2's tests of this slab with Cl, CO and an adatom, a finer k-mesh than the energies' moved an energy of adsorption by up to 0.01 eV (0.6%), a wider cell (where the site was the same) by 0.01 eV (0.6%), and more held layers by 0.13 eV (7.0%), where the percentages are of those energies' mean size.", "method": "Plane-wave PAW DFT in our DFT code. rev-vdW-DF2 made the structures and vibrations, from starts that learned potentials proposed, and r²SCAN+rVV10, optB88-vdW and RPBE are single points on those structures. optB88-vdW is close kin to rev-vdW-DF2, so their agreement shows little, and RPBE has no dispersion, so it binds large fragments too weakly. A star marks what is adsorbed. Each fragment is alone in its cell on a clean face, where a film that grows is crowded and rough. Energies are electronic, with no zero-point energy unless they say so. The slab is Ru80, with its lowest 40 atoms held, in a cell of 1.35 nm² by 22.5 Å, with a dipole correction. Its k-mesh is 2×2 shifted for structures and 3×3 for energies, which are extrapolated from a Gaussian smearing of 0.2 eV. Each energy had a search for lower electronic states. rev-vdW-DF2's also tested for a magnet, and the other methods have spin only where it found one. Wavenumbers are with the slab held still, so by the reduced mass the stretch of a bond to one of its atoms is too low, by up to about half where that atom is much the lighter. Reactants and products are each at their lowest found, and apart, from runs that aren't among those timed here. Atoms count as bonded within 1.22 times the sum of their covalent radii plus 0.1 Å, and hollows of different stacking aren't told apart.", "search": "The learned potential PET-MAD began 18 scans and 40 guesses with the bonds half made, and refined the lowest, which it also tried at 24 other places. Another learned potential climbed from 32 copies of the lowest tops. DFT tried 2 of the lowest paths, and a lower one may exist. Moves between sites and conformers are taken to be faster than the step. One calculator jumped between all these structures, which is the likely cause of any warning on its trajectory's energy.", "known_errors": ["Against 15 barriers of small molecules on Ru, Rh, Ir and NiAl, derived from measurements (three are those of functionals that match molecular beams, one of them RPBE), the mean absolute error was 0.41 eV (46% of the mean size) in rev-vdW-DF2, 0.50 (55%) in r²SCAN+rVV10, 0.35 (39%) in optB88-vdW and 0.16 (18%) in RPBE. On average rev-vdW-DF2 put the 7 from the gas 0.56 eV (77%) too low, the 5 splittings on the surface 0.29 eV (31%) too low and the 3 recombinations 0.28 eV (22%) too high. In rev-vdW-DF2, 29 differences between them of over 0.2 eV (0.87 on average) were 58% off, and 86% had the right sign. So rev-vdW-DF2 missed our pass mark (0.2 eV and 25%, with differences under 50% off and 85% right in sign). RPBE met it. Trends between faces are barely tested. No measured case had a halogen, a precursor or a large ligand, or was on Mo or a silicide.", "A random 162 steps were searched again on PET-MAD alone, about three times as hard and from another seed. In rev-vdW-DF2 its top was over 0.1 eV lower (about 14% of a typical barrier) in 24, and that much higher in 11. Only 10 of the lower ones were converged saddles that lead to the products, and those were at most 0.5 eV lower.", "As a test of the program alone, VASP made r²SCAN+rVV10 single points on the same structures for 1099 steps of smaller fragments without spin. Its barriers differed from our DFT code's by a mean 0.004 eV (0.6% of their mean size), and by at most 0.03."], "outcome": "The top is a saddle that was converged on DFT's forces, with a negative curvature along its mode. DFT relaxations from its two sides gave the structures before and after it. Those could stop at 0.05 eV/Å, so either may be a shelf and no true minimum.", "top_above_the_reactants_eV": {"rev-vdW-DF2": 0.72, "r²SCAN+rVV10": 0.71, "optB88-vdW": 0.76, "RPBE": 0.82, "range": "0.11 eV, 15% of their mean size (0.05 eV without RPBE)"}, "reaction_energy_eV": {"rev-vdW-DF2": 0.04, "r²SCAN+rVV10": -0.02, "optB88-vdW": 0.05, "RPBE": 0.12, "range": "0.14 eV, of values near zero (0.07 eV without RPBE)", "signs": "too near zero to tell"}, "rates": {"about": "By transition-state theory, at kT/h over the highest in free energy of the top and the two sides, with no tunnelling, diffusion or count of equivalent paths. Where two fragments meet, a constant is per site, and is to be multiplied by both coverages. The adsorbate's atoms vibrate harmonically on a rigid slab, with imaginary modes and those under 50 cm⁻¹ raised to that, which understates the entropy of what is loosely bound.", "°C": [200, 300, 400], "forward": {"rev-vdW-DF2_zero_point_change_to_the_top_eV": -0.14, "rev-vdW-DF2_prefactor_over_the_top_at_300_°C_per_s": "5.0e+12", "log10_rate_constant_per_s": {"rev-vdW-DF2": [6.5, 7.6, 8.4], "r²SCAN+rVV10": [6.5, 7.6, 8.4], "optB88-vdW": [6.1, 7.3, 8.1], "RPBE": [5.4, 6.7, 7.7], "range": [1.1, 0.9, 0.7], "range_without_RPBE": [0.4, 0.3, 0.3]}}, "backward": {"rev-vdW-DF2_zero_point_change_to_the_top_eV": -0.01, "rev-vdW-DF2_prefactor_over_the_top_at_300_°C_per_s": "7.5e+12", "log10_rate_constant_per_s": {"rev-vdW-DF2": [5.8, 7.0, 7.9], "r²SCAN+rVV10": [5.2, 6.6, 7.5], "optB88-vdW": [5.5, 6.8, 7.7], "RPBE": [5.6, 6.9, 7.8], "range": [0.6, 0.4, 0.4], "range_without_RPBE": [0.6, 0.4, 0.4]}}}, "in_rev-vdW-DF2": {"apart": {"cyclo[C(CC)CHCHCHCHCH]*": "C to 4 Ru; C to 2 Ru; C to 1 Ru (×4)", "cyclo[C(CC)CCHCHCHCH]*": "C to 2 Ru (×3); C to 1 Ru (×5)", "H*": "H to 2 Ru"}, "along_the_path": {"before": {"eV_against_the_top_on_the_structures_mesh": -0.14, "parting_C4–H5_Å": 1.17, "bonded": "C to 3 Ru; C to 2 Ru (×2); C to 1 Ru (×5); H to 1 Ru"}, "top": {"eV_against_the_top_on_the_structures_mesh": 0.0, "parting_C4–H5_Å": 1.52, "bonded": "C to 2 Ru (×3); C to 1 Ru (×5); H to 1 Ru"}, "after": {"eV_against_the_top_on_the_structures_mesh": -0.59, "parting_C4–H5_Å": 2.83, "bonded": "C to 2 Ru (×3); C to 1 Ru (×5); H to 3 Ru"}}, "at_the_top": {"bonds_to_the_slab_Å": {"C1–Ru(s)": [1.97, 1.98], "C2–Ru(s)": [2.09, 2.19], "C3–Ru(s)": [2.36], "C4–Ru(s)": [2.06, 2.41], "H5–Ru(s)": [1.68], "C6–Ru(s)": [2.38], "C8–Ru(s)": [2.14], "C10–Ru(s)": [2.38], "C12–Ru(s)": [2.13]}, "own_bonds_Å": {"C1–C2": 1.42, "C2–C3": 1.45, "C3–C4": 1.46, "C4–C6": 1.43, "C6–C8": 1.46, "C8–C10": 1.44, "C3–C12": 1.47, "C10–C12": 1.44}, "bader_charge_e": -1.24, "bader_charges_e": {"C1": -0.44, "C2": -0.26, "C3": -0.06, "C4": -0.21, "C6": -0.1, "C8": -0.12, "C10": -0.11, "C12": -0.13}, "work_function_eV": {"clean": 4.87, "with_it": 4.41}, "d_band_centre_of_the_bonded_atoms_when_clean_eV": -1.45, "largest_move_of_a_slab_atom_Å": 0.17, "wavenumbers_cm-1": "813i 108 177 244 275 284 326 359 425 465 478 511 537 553 594 626 685 739 766 775 809 857 929 957 1002 1112 1126 1155 1251 1291 1320 1339 1368 1409 1769 2949 3032 3033 3089", "structure_Å": "C1 0.00 0.00 0.25; C2 -1.05 0.92 0.49; C3 -0.66 2.24 0.93; C4 -1.50 3.39 0.62; H5 -2.94 3.17 1.03; C6 -1.06 4.70 1.00; H7 -1.80 5.49 1.16; C8 0.23 4.89 1.66; H9 0.37 5.80 2.25; C10 1.05 3.75 1.94; H11 1.89 3.87 2.64; C12 0.60 2.41 1.66; H13 0.91 1.60 2.32; Ru(s) -0.32 -0.87 -1.51; Ru(s) 1.86 -0.55 -0.09; Ru(s) -0.59 1.91 -1.41; Ru(s) -2.72 0.35 -0.64; Ru(s) -0.93 4.62 -1.37; Ru(s) -3.09 3.05 -0.64; Ru(s) 1.47 4.92 -0.09; Ru(s) 1.80 2.22 -0.09"}}, "run_times": ["a search for a fragment's poses with the learned potential PET-MAD (93 atoms): 886 s on 16 vCPUs (AMD EPYC).", "a search for a step's saddles with the learned potential PET-MAD (93 atoms): 778 s on 16 vCPUs (AMD EPYC).", "rev-vdW-DF2 search for a saddle and its ends in our DFT code, with the learned potential PET-MAD choosing the steps (93 atoms): 584 s on 16 vCPUs (AMD EPYC).", "rev-vdW-DF2 relaxation of a slab in our DFT code (80 atoms): 45 s on 16 vCPUs (AMD EPYC).", "rev-vdW-DF2 single point on a slab in our DFT code, with a search for lower electronic states, 3 runs (80 to 93 atoms): 29 to 473 s each on 16 vCPUs (AMD EPYC).", "r²SCAN+rVV10 single point on a slab in our DFT code, with a search for lower electronic states, 2 runs (80 to 93 atoms): 156 to 713 s each on 16 vCPUs (AMD EPYC, Intel Xeon).", "optB88-vdW single point on a slab in our DFT code, with a search for lower electronic states, 2 runs (80 to 93 atoms): 54 to 91 s each on 16 vCPUs (AMD EPYC).", "RPBE single point on a slab in our DFT code, with a search for lower electronic states, 2 runs (80 to 93 atoms): 37 to 74 s each on 16 vCPUs (AMD EPYC, Intel Xeon).", "searches for saddles and their ends with a learned potential, and not DFT (93 atoms): 23 s on one shared H100.", "rev-vdW-DF2 force constants of an adsorbate by finite differences in our DFT code, 3 runs (93 atoms): 650 to 1,615 s each on 16 vCPUs (AMD EPYC, Intel Xeon)."]}